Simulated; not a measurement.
{"step": "CH3C(O)CHC(O)CH2O* → CH3C(O)CHC(O)CHO* + H*", "face": "Cu(111)", "about": "Part of a network of reactions for the thermal atomic layer deposition of Cu on itself. The slab was cut from the crystal at rev-vdW-DF2's lattice (a = 3.608 Å), and is 6.2 Å thick, with its lowest 50% of atoms held. In rev-vdW-DF2's tests of this slab with Cl, CO and an adatom, a finer k-mesh than the energies' moved an energy of adsorption by up to 0.02 eV (1.4%), a wider cell (where the site was the same) by 0.03 eV (2.2%), and more held layers by 0.04 eV (3.0%), where the percentages are of those energies' mean size.", "method": "Plane-wave PAW DFT in our DFT code. rev-vdW-DF2 made the structures and vibrations, from starts that learned potentials proposed, and r²SCAN+rVV10, optB88-vdW and RPBE are single points on those structures. optB88-vdW is close kin to rev-vdW-DF2, so their agreement shows little, and RPBE has no dispersion, so it binds large fragments too weakly. A star marks what is adsorbed. Each fragment is alone in its cell on a clean face, where a film that grows is crowded and rough. Energies are electronic, with no zero-point energy unless they say so. The slab is Cu64, with its lowest 32 atoms held, in a cell of 0.90 nm² by 25 Å, with a dipole correction. Its k-mesh is 2×2 shifted for structures and 4×4 shifted for energies, which are extrapolated from a Gaussian smearing of 0.2 eV. Each energy had a search for lower electronic states. rev-vdW-DF2's also tested for a magnet, and the other methods have spin only where it found one. Wavenumbers are with the slab held still, so by the reduced mass the stretch of a bond to one of its atoms is too low, by up to about half where that atom is much the lighter. Reactants and products are each at their lowest found, and apart, from runs that aren't among those timed here. Atoms count as bonded within 1.22 times the sum of their covalent radii plus 0.1 Å, and hollows of different stacking aren't told apart.", "search": "The learned potential PET-MAD began 18 scans and 40 guesses with the bonds half made, and refined the lowest, which it also tried at 24 other places. Another learned potential climbed from 32 copies of the lowest tops. DFT tried 3 of the lowest paths, and a lower one may exist. Moves between sites and conformers are taken to be faster than the step. One calculator jumped between all these structures, which is the likely cause of any warning on its trajectory's energy.", "known_errors": ["Against 15 barriers of small molecules on Ru, Rh, Ir and NiAl, derived from measurements (three are those of functionals that match molecular beams, one of them RPBE), the mean absolute error was 0.41 eV (46% of the mean size) in rev-vdW-DF2, 0.50 (55%) in r²SCAN+rVV10, 0.35 (39%) in optB88-vdW and 0.16 (18%) in RPBE. On average rev-vdW-DF2 put the 7 from the gas 0.56 eV (77%) too low, the 5 splittings on the surface 0.29 eV (31%) too low and the 3 recombinations 0.28 eV (22%) too high. In rev-vdW-DF2, 29 differences between them of over 0.2 eV (0.87 on average) were 58% off, and 86% had the right sign. So rev-vdW-DF2 missed our pass mark (0.2 eV and 25%, with differences under 50% off and 85% right in sign). RPBE met it. Trends between faces are barely tested. No measured case had a halogen, a precursor or a large ligand, or was on Mo or a silicide.", "A random 162 steps were searched again on PET-MAD alone, about three times as hard and from another seed. In rev-vdW-DF2 its top was over 0.1 eV lower (about 14% of a typical barrier) in 24, and that much higher in 11. Only 10 of the lower ones were converged saddles that lead to the products, and those were at most 0.5 eV lower.", "As a test of the program alone, VASP made r²SCAN+rVV10 single points on the same structures for 1099 steps of smaller fragments without spin. Its barriers differed from our DFT code's by a mean 0.004 eV (0.6% of their mean size), and by at most 0.03."], "outcome": "The top is a saddle that was converged on DFT's forces, with a negative curvature along its mode. DFT relaxations from its two sides gave the structures before and after it. Those could stop at 0.05 eV/Å, so either may be a shelf and no true minimum.", "top_above_the_reactants_eV": {"rev-vdW-DF2": 0.88, "r²SCAN+rVV10": 0.92, "optB88-vdW": 0.94, "RPBE": 0.9, "range": "0.06 eV, 7% of their mean size (0.06 eV without RPBE)"}, "reaction_energy_eV": {"rev-vdW-DF2": 0.37, "r²SCAN+rVV10": 0.28, "optB88-vdW": 0.49, "RPBE": 0.54, "range": "0.26 eV, 62% of their mean size (0.21 eV without RPBE)", "signs": "agree"}, "rates": {"about": "By transition-state theory, at kT/h over the highest in free energy of the top and the two sides, with no tunnelling, diffusion or count of equivalent paths. Where two fragments meet, a constant is per site, and is to be multiplied by both coverages. The adsorbate's atoms vibrate harmonically on a rigid slab, with imaginary modes and those under 50 cm⁻¹ raised to that, which understates the entropy of what is loosely bound.", "°C": [200, 300, 400], "forward": {"rev-vdW-DF2_zero_point_change_to_the_top_eV": -0.2, "rev-vdW-DF2_prefactor_over_the_top_at_300_°C_per_s": "8.8e+12", "log10_rate_constant_per_s": {"rev-vdW-DF2": [5.7, 7.0, 8.0], "r²SCAN+rVV10": [5.2, 6.6, 7.6], "optB88-vdW": [5.0, 6.5, 7.5], "RPBE": [5.4, 6.8, 7.8], "range": [0.7, 0.5, 0.5], "range_without_RPBE": [0.7, 0.5, 0.5]}}, "backward": {"rev-vdW-DF2_zero_point_change_to_the_top_eV": -0.02, "rev-vdW-DF2_prefactor_over_the_top_at_300_°C_per_s": "1.9e+13", "log10_rate_constant_per_s": {"rev-vdW-DF2": [8.1, 9.0, 9.7], "r²SCAN+rVV10": [6.7, 7.9, 8.7], "optB88-vdW": [8.7, 9.5, 10.1], "RPBE": [9.6, 10.3, 10.8], "range": [2.9, 2.4, 2.1], "range_without_RPBE": [2.0, 1.6, 1.4]}}}, "in_rev-vdW-DF2": {"apart": {"CH3C(O)CHC(O)CH2O*": "O to 2 Cu; O to 1 Cu; O to 3 Cu", "CH3C(O)CHC(O)CHO*": "O to 1 Cu (×2); C to 1 Cu (×3); O to 2 Cu", "H*": "H to 3 Cu"}, "along_the_path": {"before": {"eV_against_the_top_on_the_structures_mesh": -0.79, "parting_C11–H12_Å": 1.1, "bonded": "O to 1 Cu (×2); O to 2 Cu"}, "top": {"eV_against_the_top_on_the_structures_mesh": 0.0, "parting_C11–H12_Å": 1.57, "bonded": "O to 2 Cu; O to 1 Cu (×2); H to 1 Cu"}, "after": {"eV_against_the_top_on_the_structures_mesh": -0.41, "parting_C11–H12_Å": 2.9, "bonded": "O to 2 Cu; O to 1 Cu (×2); H to 3 Cu"}}, "at_the_top": {"bonds_to_the_slab_Å": {"O6–Cu(s)": [2.11, 2.13], "O10–Cu(s)": [2.02], "H12–Cu(s)": [1.74], "O14–Cu(s)": [1.99]}, "own_bonds_Å": {"C1–C5": 1.5, "C5–O6": 1.3, "C5–C7": 1.4, "C7–C9": 1.42, "C9–O10": 1.29, "C9–C11": 1.5, "C11–O14": 1.29}, "bader_charge_e": -1.29, "bader_charges_e": {"C1": 0.01, "C5": 0.69, "O6": -1.13, "C7": -0.05, "C9": 0.7, "O10": -1.12, "C11": 0.72, "O14": -1.12}, "work_function_eV": {"clean": 5.02, "with_it": 4.46}, "d_band_centre_of_the_bonded_atoms_when_clean_eV": -2.44, "largest_move_of_a_slab_atom_Å": 0.13, "wavenumbers_cm-1": "823i 52 65 79 106 123 157 174 190 232 257 332 365 380 427 543 553 637 726 757 825 883 893 941 993 998 1122 1153 1205 1278 1315 1335 1341 1406 1416 1457 1485 2882 2898 2980 3042 3086", "structure_Å": "C1 0.00 0.00 3.40; H2 -1.03 -0.03 3.78; H3 0.69 0.21 4.23; H4 0.05 0.83 2.67; C5 0.31 -1.29 2.70; O6 -0.51 -1.64 1.75; C7 1.47 -2.01 3.02; H8 2.17 -1.56 3.72; C9 1.87 -3.22 2.39; O10 1.05 -3.98 1.75; C11 3.32 -3.60 2.42; H12 3.75 -2.59 1.30; H13 3.91 -3.06 3.20; O14 3.73 -4.76 2.05; Cu(s) 0.03 -2.80 0.05; Cu(s) -1.23 -0.56 0.09; Cu(s) 1.34 -5.04 0.06; Cu(s) 2.68 -2.70 -0.08; Cu(s) 3.89 -5.09 0.09"}}, "run_times": ["a search for a fragment's poses with the learned potential PET-MAD (78 atoms): 785 s on 16 vCPUs (Intel Xeon).", "a search for a step's saddles with the learned potential PET-MAD (78 atoms): 1,040 s on 16 vCPUs (Intel Xeon).", "rev-vdW-DF2 search for a saddle and its ends in our DFT code, with the learned potential PET-MAD choosing the steps (78 atoms): 1,148 s on 16 vCPUs (AMD EPYC).", "rev-vdW-DF2 relaxation of a slab in our DFT code (64 atoms): 33 s on 16 vCPUs (AMD EPYC).", "rev-vdW-DF2 single point on a slab in our DFT code, with a search for lower electronic states, 3 runs (64 to 78 atoms): 22 to 446 s each on 16 vCPUs (AMD EPYC, Intel Xeon).", "r²SCAN+rVV10 single point on a slab in our DFT code, with a search for lower electronic states, 2 runs (64 to 78 atoms): 210 to 352 s each on 16 vCPUs (AMD EPYC, Intel Xeon).", "optB88-vdW single point on a slab in our DFT code, with a search for lower electronic states, 2 runs (64 to 78 atoms): 67 to 73 s each on 16 vCPUs (AMD EPYC, Intel Xeon).", "RPBE single point on a slab in our DFT code, with a search for lower electronic states, 2 runs (64 to 78 atoms): 50 to 129 s each on 16 vCPUs (AMD EPYC).", "searches for saddles and their ends with a learned potential, and not DFT (78 atoms): 32 s on one shared H100.", "rev-vdW-DF2 force constants of an adsorbate by finite differences in our DFT code, 3 runs (78 atoms): 399 to 1,846 s each on 16 vCPUs (AMD EPYC, Intel Xeon)."]}